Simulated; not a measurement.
{"formula": "Ta4Mn", "space_group": "I4/m", "property": "relaxed structure and formation energy", "method": {"name": "r²SCAN", "program": "dft", "known_error": "On alloys and other crystals with few anions or none in our tests, it missed measured formation enthalpies by 0.05 eV per atom and volumes by 1.5% on average. Its competing phases and elements may have used any of our builds. Put on one zero, their energies agreed within 0.13 meV per atom in nine of ten, but about one magnetic run in fifty ended in another state."}, "notes": ["A learned potential took the relaxation's first steps, and DFT finished it. No distortion of lower symmetry was looked for, except any that an order of spins or orbitals brings, so the crystal may be unstable against one.", "The values with spin–orbit coupling rest on a further run, with no atom moved. All the others leave it out.", "The hull is built from a list of measured and predicted phases of these elements, in the same method. Most of those were relaxed by a learned potential and then loosely by DFT, which in a few left the potential's cell as it was.", "In our tests the cohesive energies of 22 transition metals missed by 0.4 eV per atom on average, and a compound carries its elements' errors in proportion.", "The states at the Fermi level are averaged over about 0.1 eV.", "The formation energy is relative to bcc Ta and antiferromagnetic δ-Mn (lower in r²SCAN than its usual form).", "Our list of phases has no other structure of this formula, so none was compared."], "values": {"formation_energy_eV_per_atom": 0.004, "energy_above_hull_meV_per_atom": 62, "cohesive_energy_eV_per_atom": 7.01, "band_gap_eV": 0.0, "states_at_fermi_level_per_eV_per_atom": 0.79, "unenhanced_sommerfeld_coefficient_mJ_per_K2_per_mol_of_atoms": 1.86, "density_g_per_cm3": 15.61, "volume_Å3_per_atom": 16.57, "magnetic_order": "none", "formation_energy_with_spin_orbit_eV_per_atom": -0.006, "band_gap_with_spin_orbit_eV": 0.0, "states_at_fermi_level_with_spin_orbit_per_eV_per_atom": 0.81, "dimensions_of_bonding": 3, "is_polar": false, "nearest_neighbours_Å": {"Ta–Mn": 2.68}, "neighbours": {"Ta": "3 Mn (2 at 2.68 and 1 at 3.37 Å) and 11 Ta at 2.85 to 3.38 Å", "Mn": "12 Ta (8 at 2.68 and 4 at 3.37 Å) and 2 Mn at 3.13 Å"}, "lowest_mixture_of_other_formulas": [{"formula": "Ta", "space_group": "P-42_1m", "share_of_atoms": 0.6, "formation_energy_eV_per_atom": -0.01, "lies_below_the_elements_reference": true, "structure_is_from": "the Materials Project"}, {"formula": "TaMn", "space_group": "Pm-3m", "share_of_atoms": 0.4, "formation_energy_eV_per_atom": -0.131, "structure_is_by_analogy": true}], "energy_above_that_mixture_meV_per_atom": 62}, "structure": {"cell": {"a": 7.276, "c": 3.13}, "sites": [["Ta", "8h", 0.2144, 0.4099, 0], ["Mn", "2a", 0, 0, 0]], "relaxed_in": "r²SCAN", "before_relaxation": {"source": "a calculated one from the Alexandria database", "space_group": "I4/m", "cell": {"a": 7.302, "c": 3.151}, "sites": [["Ta", "8h", 0.2135, 0.4092, 0], ["Mn", "2a", 0, 0, 0]]}}, "notes_on_the_results": {"notes": ["The relaxed crystal is itself among the listed phases, one from Alexandria.", "No lower state came from starting with parallel or opposed spins."]}, "run_times": {"relaxation_and_ground_state": ["The learned potential PET-OMat, first guess at the structure, which DFT may not use (5 atoms): 9 s on 4 vCPUs (AMD EPYC).", "r²SCAN single point, 20 runs: from 5 s (5 atoms, 375 k-points, light settings) to 27 s (10 atoms, 192 k-points, spin-polarised, light settings) on 4 vCPUs (AMD EPYC), summing to 4.6 min.", "r²SCAN single point, 7 runs (192 k-points, spin-polarised, light settings): from 11 s (10 atoms) to 53 s (20 atoms) on 16 vCPUs (AMD EPYC), summing to 2.9 min.", "r²SCAN relaxation (5 atoms, 648 k-points, 4 steps): 15 s on 4 vCPUs (AMD EPYC).", "r²SCAN single point with band energies (5 atoms, 648 k-points, bands at 409 k-points): 12 s on 4 vCPUs (AMD EPYC).", "r²SCAN single point with density of states (5 atoms, 324 k-points, 2,592-point k-mesh for the density of states): 13 s on 4 vCPUs (AMD EPYC).", "r²SCAN+SOC single point with density of states (5 atoms, 324 k-points, 2,592-point k-mesh for the density of states): 18 s on 16 vCPUs (AMD EPYC).", "Together these used 73 vCPU-minutes."]}}